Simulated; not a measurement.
{"formula": "Sr2ZnAsN", "space_group": "P2_1/m", "property": "Seebeck coefficient against doping and temperature", "of": {"carriers": "holes"}, "method": {"name": "Boltzmann equation at a constant relaxation time, on HSE06's bands with spin–orbit coupling, as our own script fitted them to its levels and r²SCAN's", "program": "The DFT code and BoltzTraP2 26.3.1", "known_error": "In our only tests with gaps over 1 eV in r²SCAN, on three oxides and TiCoSb, whose gaps reach 2.2 eV, it fell short of all 14 measured coefficients, typically by a third."}, "notes": ["BoltzTraP2 interpolated the bands from 707 k-points that symmetry leaves distinct, and misses further points near the edges by about 1 meV.", "Each mass is that of one parabolic band with as many holes and the same conductivity or Seebeck coefficient.", "While one sign of carrier conducts, the coefficient depends on how the relaxation time changes with energy, and not on its length. The second set of values has scattering in proportion to the density of states, which in doped crystals missed measurements by more, nearly always falling short, and sometimes had the wrong sign.", "Doping only moves the Fermi level in the static crystal's bands, which is crude at 10²¹ per cm³. Phonon drag and polarons are left out, and whether the crystal can be so doped or so heated isn't calculated."], "caution": "Some of these results are doubtful; see the notes after them.", "values": {"net_doping_per_cm3": [1e+18, 1e+19, 1e+20, 1e+21], "seebeck_coefficient_microvolt_per_K": {"300 K": [432, 241, 96, 14], "600 K": [536, 341, 163, 32], "900 K": [592, 394, 205, 50]}, "seebeck_coefficient_with_scattering_by_density_of_states_microvolt_per_K": {"300 K": [366, 179, 47, 14], "600 K": [467, 273, 108, 14], "900 K": [529, 333, 153, 20]}, "seebeck_coefficient_by_axis_microvolt_per_K": {"best conducting": {"300 K": [432, 242, 97, 16], "600 K": [538, 343, 165, 35], "900 K": [594, 397, 208, 53]}, "second": {"300 K": [433, 242, 96, -21], "600 K": [533, 337, 156, -6], "900 K": [579, 382, 189, 9]}, "third": {"300 K": [411, 218, 55, -9], "600 K": [485, 288, 98, -2], "900 K": [523, 327, 132, 34]}}, "conductivity_over_relaxation_time_1e18_per_ohm_m_s": {"300 K": [0.1, 0.98, 8.8, 57], "600 K": [0.089, 0.88, 8.2, 55], "900 K": [0.081, 0.8, 7.6, 53]}, "conductivity_over_relaxation_time_by_axis_1e18_per_ohm_m_s": {"best conducting": {"300 K": [0.26, 2.6, 23, 160], "600 K": [0.23, 2.3, 22, 160], "900 K": [0.21, 2.1, 20, 150]}, "second": {"300 K": [0.029, 0.29, 2.6, 9.0], "600 K": [0.026, 0.26, 2.4, 9.6], "900 K": [0.023, 0.23, 2.1, 9.4]}, "third": {"300 K": [0.01, 0.095, 0.63, 0.6], "600 K": [0.0067, 0.065, 0.47, 0.65], "900 K": [0.0046, 0.045, 0.35, 0.72]}}, "undoped_seebeck_coefficient_microvolt_per_K": {"900 K": 432}, "undoped_seebeck_coefficient_with_scattering_by_density_of_states_microvolt_per_K": {"900 K": 784}, "undoped_seebeck_coefficient_by_axis_microvolt_per_K": {"best conducting": {"900 K": 658}, "second": {"900 K": -359}, "third": {"900 K": -302}}, "undoped_conductivity_over_relaxation_time_1e18_per_ohm_m_s": {"900 K": 0.0013}, "undoped_conductivity_over_relaxation_time_by_axis_1e18_per_ohm_m_s": {"best conducting": {"900 K": 0.0029}, "second": {"900 K": 0.00055}, "third": {"900 K": 0.00031}}, "undoped_carriers_of_each_sign_per_cm3": {"900 K": 1.2e+16}, "fermi_level_below_the_valence_band_top_eV": {"300 K": [-0.06, 0.0, 0.11, 0.43], "600 K": [-0.19, -0.07, 0.08, 0.43], "900 K": [-0.34, -0.16, 0.04, 0.42]}, "conductivity_mass_in_electron_masses": {"300 K": [0.28, 0.29, 0.32, 0.5], "600 K": [0.32, 0.32, 0.34, 0.51], "900 K": [0.35, 0.35, 0.37, 0.53]}, "seebeck_mass_in_electron_masses": {"300 K": [0.62, 0.63, 0.74, 0.46], "600 K": [0.7, 0.7, 0.74, 0.54], "900 K": [0.71, 0.71, 0.72, 0.57]}, "highest_power_factor_over_relaxation_time_1e10_W_per_m_K2_s": {"300 K": 8.2, "600 K": 22, "900 K": 34}, "doping_at_that_power_factor_per_cm3": {"300 K": 1e+20, "600 K": 1e+20, "900 K": 2e+20}, "seebeck_coefficient_at_that_power_factor_microvolt_per_K": {"300 K": 91, "600 K": 142, "900 K": 162}, "with_a_coefficient_of_at_least_100_microvolt_per_K": {"highest_power_factor_over_relaxation_time_1e10_W_per_m_K2_s": {"300 K": 8.1}, "doping_at_that_power_factor_per_cm3": {"300 K": 9e+19}, "seebeck_coefficient_at_that_power_factor_microvolt_per_K": {"300 K": 101}}, "gap_of_these_bands_eV": 1.5}, "structure": {"cell": {"a": 6.885, "b": 4.024, "c": 8.589, "beta": 108.11}, "sites": [["Sr", "2e", 0.1851, 0.25, 0.3767], ["Sr", "2e", 0.2015, 0.25, 0.9665], ["Zn", "2e", 0.5355, 0.25, 0.751], ["As", "2e", 0.6789, 0.25, 0.3008], ["N", "2e", 0.8265, 0.25, 0.8278]], "relaxed_in": "r²SCAN", "starting_structure": "a calculated one from the Alexandria database"}, "ground_state": {"method": "r²SCAN", "program": "dft", "energy_above_hull_meV_per_atom": 0, "magnetic_order": "none"}, "notes_on_the_results": {"notes": ["The bands are r²SCAN's, corrected by a fit to HSE06's own levels at 56 k-points. Near the edges the fit misses a point that is left out of it by about 7 meV, on average.", "The bands have a gap of 1.50 eV, against a gap of 1.09 eV in r²SCAN with spin–orbit coupling.", "Within 0.3 eV of their top, the valence bands have maxima at Γ (one valley). Near the conduction band's bottom the fit misses one of HSE06's own levels by 40 meV.", "The undoped values hang on the gap, and the coefficient above all on the assumption that electrons and holes have the same relaxation time. At 900 K they hold only for a perfect crystal, since a real one's defects can outnumber so few carriers. At 900 K the coefficient can be tens of μV/K off, since the sums count no state over 18 kT from the Fermi level. At 300 and 600 K the gap is too wide for the sums to give them.", "The values without an axis are for grains of all orientations side by side. In so low a symmetry the axes are the conductivity's principal ones, which are found anew at each doping and temperature. It can conduct under 5% as well along the third as it does at best, so the coefficient there is of little use.", "The highest power factor is sought among the dopings of 10¹⁷ to 10²¹ per cm³ that give the coefficient the carriers' own sign, and leave the Fermi level within 0.5 eV of the gap. At 300 K its coefficient is under 100 μV/K in size, so the carriers' own conduction of heat would leave a poor thermoelectric.", "The remaining notes are on the crystal's structure and ground state.", "At its size, the gap in r²SCAN is typically 20 to 40% too narrow, by our tests, and can be under half the real one."]}, "run_times": {"this_property": ["r²SCAN+SOC single point with band energies, 11 runs (10 atoms, 48 k-points): from 9 s (bands at 9 k-points) to 36 s (bands at 127 k-points) on 16 vCPUs (AMD EPYC), summing to 4.3 min.", "Gaussian-process model of a hybrid's correction to the bands, 4 runs: 2 s each on 4 vCPUs (AMD EPYC), summing to 8 s.", "HSE06+SOC single point with band energies, 3 runs (10 atoms, 18 k-points, light settings): from 71 s (bands at 15 k-points) to 84 s (bands at 18 k-points) on 16 vCPUs (AMD EPYC), summing to 3.9 min.", "BoltzTraP2, band interpolation and Boltzmann transport (10 atoms, 8 bands, 707 irreducible k-points): 26 s on 4 vCPUs (AMD EPYC).", "BoltzTraP2, band interpolation and search for valleys (10 atoms, 8 bands, 707 irreducible k-points): 22 s on 4 vCPUs (AMD EPYC).", "Together these used 2.2 vCPU-hours."]}}